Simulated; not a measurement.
{"formula": "Li2C2O4", "space_group": "P2_1/c", "property": "large polarons", "method": {"name": "r²SCAN, by Fröhlich's model and Feynman's solution of it, from the band masses, the Born charges and the vibrations at Γ", "program": "dft", "known_error": "In our tests on six simple semiconductors and halides, the electrons' coupling lay within 20% of the value that follows from measurements in five (listed by Devreese, arXiv:cond-mat/0004497) and was half of it in CuCl (whose measured phonon we took from memory), and holes, edges of d or f bands and compounds of Pb, Bi or Po weren't tested."}, "notes": ["Masses are in electron masses, at the polar phonons' energy from each band edge, and α is the Fröhlich coupling. The model leaves out short-range forces, which can trap a carrier whatever its α.", "Here k is in the reciprocal vectors of the cell that is given.", "The remaining notes are on the crystal's structure and ground state.", "The gap in r²SCAN is typically 20 to 30% too narrow, by our tests."], "caution": "Some of these results are doubtful; see the notes after them.", "structure": {"cell": {"a": 3.327, "b": 5.145, "c": 9.304, "beta": 104.84}, "sites": [["Li", "4e", 0.1396, 0.0226, 0.2097], ["C", "4e", 0.4037, 0.1343, 0.5096], ["O", "4e", 0.1514, 0.2252, 0.3976], ["O", "4e", 0.5126, 0.2354, 0.6368]], "relaxed_in": "r²SCAN", "starting_structure": "a calculated one from the Materials Project"}, "values": {"electron_frohlich_coupling": 9.89, "electron_polaron_binding_meV": null, "electron_polaron_mass_m_e": null, "hole_frohlich_coupling": null, "hole_polaron_binding_meV": null, "hole_polaron_mass_m_e": null, "mean_longitudinal_polar_phonon_meV": 50}, "ground_state": {"method": "r²SCAN", "program": "dft", "energy_above_hull_meV_per_atom": 59, "magnetic_order": "none"}, "notes_on_the_results": {"notes": ["ε∞ is 2.52 and ε₀ is 8.84, and 1/ε∞ − 1/ε₀, as a mean over directions, is 0.277. The longitudinal polar modes that screen most lie between 13 and 170 meV. One mean stands for them only roughly.", "Electrons, at the zone-boundary point k = (0, 0.5, 0): the conductivity mass is 3.4, and α uses ⟨√m⟩² = 4.6, over 2 bands. Summed over the polar modes, α is 9.89, and with a mean phonon of 53 meV the length √(ħ/2mω) is 3.9 Å. The polaron is bound by 707 meV, and its mass is 2500. With the band's anisotropy, the coupling is taken to add to the polaron's mass as α = 14.73 would in a round band. The bands' mixing, which is left out, would make the polaron heavier. By direction and band, the masses run from about 1.6 to 67 or more, so one mass stands for them only roughly. The polaron's binding and mass count as no value, since so strongly coupled a carrier may well trap itself and hop, which a large polaron's model doesn't describe.", "Holes, at the zone-boundary point k = (0, 0.5, 0.5): the conductivity mass is 4.2, and α uses ⟨√m⟩² = 7.1, over 2 bands. Summed over the polar modes, α is 13.41, and with a mean phonon of 50 meV the length √(ħ/2mω) is 3.3 Å. The polaron is bound by 1090 meV, and its mass is 18000. With the band's anisotropy, the coupling is taken to add to the polaron's mass as α = 21.99 would in a round band. The bands' mixing, which is left out, would make the polaron heavier. By direction and band, the masses run from about 1.1 to 140 or more, so one mass stands for them only roughly. The polaron's binding and mass are unsure, since so strongly coupled a carrier may well trap itself and hop, which a large polaron's model doesn't describe. None of these numbers for the holes counts as a value, since in r²SCAN another valley at Γ, or a flat stretch of the band, lies within 0.05 eV of their edge, and the model leaves that out."]}, "run_times": {"this_property": ["r²SCAN DFPT Γ-point phonons, permittivity and Born charges with their ground state (16 atoms, 60 k-points, further k-points of its own for the field's response): 5 s on one H100 GPU.", "r²SCAN single point with band energies, 2 runs (16 atoms, 60 k-points, bands at 105 k-points): 7 to 8 s each on 16 vCPUs (Intel Xeon).", "r²SCAN single point with band energies, 3 runs (16 atoms, 60 k-points, bands at 20 k-points): 11 s each on 4 vCPUs (Intel Xeon), summing to 33 s.", "Together these used 6.2 vCPU-minutes and 5 s of an H100."]}}